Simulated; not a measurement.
{"formula": "Fr2HgPdCl6", "space_group": "I4/mmm", "property": "electric field gradients and quadrupole couplings", "method": {"name": "r²SCAN+rVV10", "program": "dft", "known_error": "These runs use's own PAW data, which differ from the ground state's."}, "notes": ["The gradients are for atoms at rest. Vzz is the tensor's principal value of largest size. A coupling is the size of eQVzz/h, for the isotope's tabulated quadrupole moment Q (Stone, IAEA, INDC(NDS)-0833, 2021). A site's number counts its element's sites in the structure's order.", "Spin–orbit coupling is left out, which can move the gradients at and beside Hg. In our tests it moved some heavy elements' by next to nothing, and Bi's in Bi₂Se₃ by over half.", "We haven't compared a gradient at Fr and Hg with measurement, so the known error doesn't cover it.", "The remaining notes are on the crystal's structure and ground state.", "Nearly all the compounds of Fr from which the hull is built are copies of like elements' compounds, so a missing competing phase is likelier than usual.", "In our tests on compounds of Rh, Ir, Pd, Pt or Au with oxygen or a halogen, the gap in r²SCAN+rVV10 was typically 30 to 50% narrower than HSE06's, which may itself be too wide."], "values": {"sites": {"Fr": {"Vzz_1e21_V_per_m2": -1.65, "asymmetry": 0.0}, "Hg": {"Vzz_1e21_V_per_m2": -48.7, "asymmetry": 0.0, "Vzz_axis": "along c (towards a neighbouring Cl)", "isotope": "201Hg", "quadrupole_coupling_size_MHz": 456, "highest_NQR_line_MHz": 228}, "Pd": {"Vzz_1e21_V_per_m2": null}, "Cl1": {"Vzz_1e21_V_per_m2": 23.0, "asymmetry": 0.0, "isotope": "35Cl", "quadrupole_coupling_size_MHz": 45.4, "highest_NQR_line_MHz": 22.7}, "Cl2": {"Vzz_1e21_V_per_m2": 19.8, "asymmetry": 0.08, "isotope": "35Cl", "quadrupole_coupling_size_MHz": 39.2, "highest_NQR_line_MHz": 19.6}}}, "structure": {"cell": {"a": 7.44, "c": 10.671}, "sites": [["Fr", "4d", 0, 0.5, 0.25], ["Hg", "2a", 0, 0, 0], ["Pd", "2b", 0, 0, 0.5], ["Cl", "4e", 0, 0, 0.2203], ["Cl", "8h", 0.2789, 0.2789, 0]], "relaxed_in": "r²SCAN+rVV10", "starting_structure": "a guess, made by putting other elements into another crystal's structure, with its cell estimated from like compounds, by learned potentials and a fit to DFT's volumes"}, "ground_state": {"method": "r²SCAN+rVV10", "program": "dft", "energy_above_hull_meV_per_atom": 0, "magnetic_order": "none"}, "notes_on_the_results": {"notes": ["In 10²¹ V/m², Vzz comes out as −19.8 (asymmetry 0.00) at Pd. That isn't given as a value, since it's what is left of large parts that cancel, on which our codes have disagreed."]}, "run_times": {"this_property": ["r²SCAN+rVV10 single point with electric field gradients (10 atoms, 5×5×5 k-mesh): 17 s on 4 vCPUs (Intel Xeon)."]}}